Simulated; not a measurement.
{"formula": "C6H24I2N4O2", "space_group": "P2_1/c", "property": "effective masses", "method": {"name": "r²SCAN+rVV10 without spin–orbit coupling or phonons, as the bare bands' conductivity masses, averaged over each edge's carriers at 300 K", "program": "The DFT code and BoltzTraP2 26.3.1", "known_error": "We have no test on crystals of molecules, whose masses depend strongly on the functional, and whose real carriers often hop as small polarons."}, "notes": ["A carrier's mass is the harmonic mean over directions.", "The distance to the next band is the least at one k-point, among the states within 0.1 eV of the edge.", "Spin–orbit coupling on its heavy atoms can change the masses markedly.", "Coordinates of k are in the reciprocal axes of the conventional cell.", "The remaining notes are on the crystal's structure and ground state.", "In a crystal of molecules, the gap in r²SCAN+rVV10 was typically 35 to 45% narrower than by G₀W₀ in our tests.", "With spin–orbit coupling a gap in r²SCAN+rVV10 is usually too narrow, so it needn't be nearer the real one than the gap without."], "caution": "Some of these results are doubtful; see the notes after them.", "structure": {"cell": {"a": 4.644, "b": 11.285, "c": 13.63, "beta": 90.93}, "sites": [["C", "4e", 0.0824, 0.0988, 0.1975], ["C", "4e", 0.0961, 0.5149, 0.0437], ["C", "4e", 0.1009, 0.5744, 0.2137], ["H", "4e", -0.0129, 0.652, 0.4478], ["H", "4e", 0.2011, 0.0199, 0.1751], ["H", "4e", 0.214, 0.1073, 0.3866], ["H", "4e", 0.2333, 0.1713, 0.2118], ["H", "4e", 0.2471, 0.568, 0.4046], ["H", "4e", 0.2512, 0.5022, 0.2305], ["H", "4e", 0.2273, 0.6538, 0.1958], ["H", "4e", 0.2216, 0.713, 0.3679], ["H", "4e", 0.24, 0.0594, 0.561], ["H", "4e", 0.2318, 0.592, 0.0266], ["H", "4e", 0.2662, 0.5868, 0.8424], ["H", "4e", 0.4161, 0.6617, 0.7589], ["O", "4e", 0.3711, 0.6635, 0.8284], ["N", "4e", 0.0798, 0.038, 0.3698], ["N", "4e", 0.1068, 0.6353, 0.3859], ["I", "4e", 0.3759, 0.1641, 0.9169]], "relaxed_in": "r²SCAN+rVV10", "starting_structure": "a measured one from the Crystallography Open Database"}, "values": {"electron_mass_mₑ": 0.96, "electron_masses_by_direction_mₑ": {"at 4° from the normal to the bc plane": 0.66, "along b": 1.0, "at 4° from c": 1.6}, "electron_density_of_states_mass_mₑ": 1.3, "effective_density_of_conduction_states_at_300_K_per_cm3": 3.6e+19, "conduction_bottom_at": "Γ", "distance_to_the_next_conduction_band_eV": 0.04, "hole_mass_mₑ": 2.1, "hole_masses_by_direction_mₑ": {"along a": 0.73, "along b": 46, "along c": 48}, "hole_density_of_states_mass_mₑ": 5.9, "effective_density_of_valence_states_at_300_K_per_cm3": 3.6e+20, "valence_top_at": "Γ", "distance_to_the_next_valence_band_eV": 0.0}, "ground_state": {"method": "r²SCAN+rVV10", "program": "dft", "energy_above_hull_meV_per_atom": 77, "magnetic_order": "none"}, "notes_on_the_results": {"notes": ["With spin–orbit coupling the conduction bottom is at a point near k = (0, 0, 0.17), so the electrons' masses may differ from these.", "With spin–orbit coupling the valence top is at a point near k = (0, 0.17, 0), so the holes' masses may differ from these.", "The remaining notes are on the crystal's structure and ground state.", "Its volume ends 5% smaller than in the measured structure from which it began. The calculation leaves out thermal and zero-point expansion."]}, "run_times": {"this_property": ["r²SCAN+rVV10 single point with band energies, 7 runs (76 atoms, 12 k-points): from 16 s (bands at 2 k-points) to 2.0 min (bands at 320 k-points) on 16 vCPUs (Intel Xeon), summing to 8.7 min.", "BoltzTraP2, band interpolation and Boltzmann transport (76 atoms, 10 bands, 579 irreducible k-points): 15 s on 4 vCPUs (AMD EPYC).", "Together these used 2.3 vCPU-hours."]}}